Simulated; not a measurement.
{"property": "hyperfine couplings of a paramagnetic defect, as ESR and ENDOR would see them", "host": "diamond", "formula": "C", "defect": "Cd on a site of C", "symbol": "Cd_C", "charge": 0, "spin_S": "1", "method": "Every coupling is calculated by DFT, and not measured, in the plane-wave PAW program VASP 6.6.1 (a patched build), with the tensors as in Szász, Hornos, Marsman and Gali (Phys. Rev. B 88, 075202). Each is under its method's name: the screened hybrid HSE06; DD-PBE0, an unscreened hybrid with a share of 1/ε∞ = 0.173 of exact exchange (with ε∞ from r²SCAN in our DFT code); the meta-GGA r²SCAN; or the GGA PBEsol. With less exact exchange a trapped carrier tends to spread further. The cell has 216 sites, on r²SCAN's lattice from our DFT code, with the Γ point alone, a cutoff of 400 eV and the PAW files C and Cd_GW. The starting structure and the spin came from an earlier search over sites, shapes and spins, in r²SCAN and HSE06 in our DFT code. HSE06 relaxed it at that spin, aiming at forces under 0.05 eV/Å. Each method was then made self-consistent at that one structure and spin, from HSE06's orbitals. The contact term includes VASP's perturbative term for the core's polarisation at C, which VASP finds with a GGA's potential in every method. It leaves out the frozen core's polarisation at Cd. The calculation is scalar-relativistic, with no spin–orbit coupling, and so has no g shift and no orbital term. It has no vibrations either. Nuclear spins, moments and abundances are from EasySpin's table, after Stone (IAEA INDC(NDS)-0658 and 0650).", "lab_check": "For nuclei other than transition-metal guests' own, the method passed its check against 73 measured couplings of 45 centres: HSE06's median error in a coupling's size was 7%, with 65 within 30%. DD-PBE0's was 7%, r²SCAN's 10% and PBEsol's 19%. HSE06's median error in 16 measured quadrupole couplings' sizes was 8%, and 58 of 71 centres had the point group of their source's model. Signs weren't checked, and many of the measured values were read from abstracts or from others' tables. Another 8 measured centres have no finished calculation.", "known_error": "In tests in HSE06 on a few centres, the largest coupling of the atom with the most spin changed by up to 7% in a cell twice as large (5 centres, in SiC, AlN, Si₃N₄ and HfO₂), by up to 3% with a higher cutoff and finer grids (9 centres), and by under 1% when relaxed further (10). In the first two of those tests, weaker couplings changed by up to 11% and 6%. All of those were at the Γ point. For five more centres in smaller cells of InGaZnO₄, In₂O₃ and ZnO, three of them at a mean-value point, the higher cutoff and finer grids changed none by over 4%. In narrower gaps the spin reaches further, and the errors are larger: for Se⁺ in Si, in PBEsol, 512 sites on a mesh changed the nearest Si's coupling by about 20%, and a weaker one by over a factor of two. Each PAW file was tested on a few small radicals or free ions, against all-electron X2C in PySCF in the same functional, with the coupling's operator by our own code. Each isotope below has VASP's error in a for the worst test with s-like spin, and for the worst with pure p or d spin, whose a comes from polarisation alone, where there was such a test. Those errors are percentages of the all-electron HSE06 value, and a positive one lies on the side away from zero. With p or d spin, much of r²SCAN's and PBEsol's difference from HSE06 in a is this error in the core's treatment, so b and the atoms' spins compare the functionals more fairly. The field gradients weren't tested in that way. Quadrupole couplings of B, Zn, Ga, Ge and In may be somewhat off. Searching 47 defects again, with three times the random moves, found a state that was over 0.1 eV lower at 5 of their 154 stable charges (3%), all in oxides.", "definitions": "Couplings are for H = S·A·I, with the state's whole spin S, and include the sign of the isotope's magnetic moment. The isotropic part a is the contact term. The axial part b is half of the dipolar principal value of largest size, so an axial tensor has a + 2b along its axis and a − b across it. At g = 2, 28.0 MHz splits a line by 1 mT. Vzz is the electric field gradient's principal value of largest size, and η is |Vxx − Vyy|/|Vzz|. In the methods other than HSE06, b and Vzz are from the principal values whose axes lie nearest to HSE06's. An atom's spin is the net spin, in electrons, of all the space that is nearer to it than to any other atom, so a vacancy's is shared among its neighbours. The parts by angular momentum are those within its PAW sphere, which misses much of a diffuse orbital and can take in some of a neighbour's. Places are in Å from the defect's middle. They and the axes are in the Cartesian frame of the primitive cell below. A small v is a vacancy.", "notes": ["A list of an atom's neighbours stops at twelve, so more can lie within its range of lengths."], "structure_in_HSE06": {"in_words": "One Cd lies on a 4-fold site of C, with 12 C at 1.89 to 2.57 Å.", "atoms_as_element_x_y_z_spin": ["Cd 0.00 0.00 0.00 0.22", "C -1.09 1.09 1.09 0.00", "C 1.14 1.06 -1.14 0.39", "C -1.06 -1.14 -1.14 0.39", "C 1.14 -1.14 1.06 0.39"]}, "spin_on_all_atoms_by_element": {"HSE06": {"C": 1.78, "Cd": 0.22}, "DD-PBE0": {"C": 1.78, "Cd": 0.22}, "r²SCAN": {"C": 1.79, "Cd": 0.21}, "PBEsol": {"C": 1.77, "Cd": 0.23}}, "isotopes": {"¹¹¹Cd": {"I": "1/2", "γ/2π_MHz/T": -9.069, "natural_abundance_percent": 12.8, "tests_on_radicals": {"with s-like spin": {"all_electron_a_in_HSE06_MHz": -3658, "VASP's_error_percent": {"HSE06": -2, "r²SCAN": -4, "PBEsol": 2}}, "VASP's_error_in_b_in_HSE06_percent": 3}}, "¹³C": {"I": "1/2", "γ/2π_MHz/T": 10.708, "natural_abundance_percent": 1.07, "tests_on_radicals": {"with s-like spin": {"all_electron_a_in_HSE06_MHz": 288, "VASP's_error_percent": {"HSE06": 1, "r²SCAN": 9, "PBEsol": 5}}, "with pure p spin": {"all_electron_a_in_HSE06_MHz": 83.2, "VASP's_error_percent": {"HSE06": 5, "r²SCAN": 40, "PBEsol": 19}}, "VASP's_error_in_b_in_HSE06_percent": 3}}}, "about_the_shells": "No symmetry was imposed on the runs. The approximate point group has those of the crystal's operations that keep the nearby atoms within 0.07 Å (0.2 Å in a flexible network, if its bonds match), and the main spins and their couplings within 15%, in HSE06 or on a mesh if one was run. Spins and tensors are averaged over it, since the supercell and its k-point often have less symmetry than the defect. Where they split like nuclei by more than that, the group found is too low. A shell is the nuclei of one element that lie about as far from the defect's middle and whose principal values match within about 5% of the largest, by symmetry or by chance. Its values are their mean, and its place, neighbours and axis are those of one of them. Only the defect's own atoms, those with the most spin and the most strongly coupled are given, and none that lies nearly as close to the defect's image in the next cell. The values are for one frozen structure, whose spin can be gathered on fewer atoms than ESR finds. A real centre that hops or tunnels between like distortions shows their average, and one on another of the host's sites may differ.", "approximate_point_group": "C3v", "shells": [{"nucleus": "¹¹¹Cd", "count": 1, "role": "the defect's own", "place_Å": "0.00 0.00 0.00", "from_the_nearest_atom_with_the_most_spin_Å": 1.92, "neighbours": "12 C at 1.89 to 2.57 Å", "spin_on_each_atom": {"HSE06": 0.219, "DD-PBE0": 0.222, "r²SCAN": 0.213, "PBEsol": 0.228}, "spin_in_its_sphere_in_HSE06": {"s": -0.021, "p": 0.261, "d": 0.134, "f": 0.018}, "isotropic_a_MHz": {"HSE06": 385, "DD-PBE0": 335, "r²SCAN": 372, "PBEsol": 164}, "axial_b_MHz": {"HSE06": 82.9, "DD-PBE0": 81.6, "r²SCAN": 78.6, "PBEsol": 64.3}, "principal_values_in_HSE06_MHz": [551, 302, 302], "axis_of_b_in_HSE06": "-0.58 0.58 0.58"}, {"nucleus": "¹³C", "count": 3, "role": "the one with the most spin in HSE06", "place_Å": "1.14 1.06 -1.14", "neighbours": "3 C at 1.48 to 1.50 Å and 1 Cd at 1.92 Å", "spin_on_each_atom": {"HSE06": 0.394, "DD-PBE0": 0.383, "r²SCAN": 0.387, "PBEsol": 0.331}, "spin_in_its_sphere_in_HSE06": {"s": 0.016, "p": 0.265}, "isotropic_a_MHz": {"HSE06": 28.1, "DD-PBE0": 24.3, "r²SCAN": 37.9, "PBEsol": 14.1}, "core's_part_of_a_in_HSE06_MHz": -29.7, "axial_b_MHz": {"HSE06": 24.3, "DD-PBE0": 23.7, "r²SCAN": 24.6, "PBEsol": 20.1}, "principal_values_in_HSE06_MHz": [76.7, 4.42, 3.14], "axis_of_b_in_HSE06": "0.56 0.62 -0.56"}, {"nucleus": "¹³C", "count": 6, "place_Å": "-2.68 -0.92 -2.73", "from_the_nearest_atom_with_the_most_spin_Å": 2.29, "neighbours": "4 C at 1.52 to 1.55 Å", "spin_on_each_atom": {"HSE06": 0.035, "DD-PBE0": 0.035, "r²SCAN": 0.036, "PBEsol": 0.034}, "spin_in_its_sphere_in_HSE06": {"s": 0.005, "p": 0.022}, "isotropic_a_MHz": {"HSE06": 15.5, "DD-PBE0": 15.1, "r²SCAN": 16.8, "PBEsol": 13.5}, "core's_part_of_a_in_HSE06_MHz": -2.1, "axial_b_MHz": {"HSE06": 2.35, "DD-PBE0": 2.34, "r²SCAN": 2.43, "PBEsol": 2.21}, "principal_values_in_HSE06_MHz": [20.2, 13.2, 13.1], "axis_of_b_in_HSE06": "0.64 0.45 0.62"}, {"nucleus": "¹³C", "count": 3, "place_Å": "2.74 -2.74 0.87", "from_the_nearest_atom_with_the_most_spin_Å": 2.28, "neighbours": "4 C at 1.51 to 1.55 Å", "spin_on_each_atom": {"HSE06": 0.028, "DD-PBE0": 0.028, "r²SCAN": 0.029, "PBEsol": 0.028}, "spin_in_its_sphere_in_HSE06": {"s": 0.004, "p": 0.018}, "isotropic_a_MHz": {"HSE06": 12.5, "DD-PBE0": 12.2, "r²SCAN": 13.6, "PBEsol": 11.2}, "core's_part_of_a_in_HSE06_MHz": -1.71, "axial_b_MHz": {"HSE06": 1.92, "DD-PBE0": 1.93, "r²SCAN": 2.0, "PBEsol": 1.87}, "principal_values_in_HSE06_MHz": [16.4, 10.7, 10.5], "axis_of_b_in_HSE06": "0.62 -0.62 0.48"}, {"nucleus": "¹³C", "count": 3, "place_Å": "1.86 -1.86 -0.01", "from_the_nearest_atom_with_the_most_spin_Å": 1.48, "neighbours": "4 C at 1.48 to 1.56 Å", "spin_on_each_atom": {"HSE06": -0.005, "DD-PBE0": -0.003, "r²SCAN": -0.005, "PBEsol": 0.005}, "spin_in_its_sphere_in_HSE06": {"s": -0.003, "p": -0.008}, "isotropic_a_MHz": {"HSE06": -9.16, "DD-PBE0": -8.33, "r²SCAN": -8.76, "PBEsol": -5.79}, "core's_part_of_a_in_HSE06_MHz": 0.71, "axial_b_MHz": {"HSE06": 0.64, "DD-PBE0": 0.66, "r²SCAN": 0.67, "PBEsol": 0.71}, "principal_values_in_HSE06_MHz": [-10.1, -9.51, -7.88], "axis_of_b_in_HSE06": "0.63 -0.63 0.45"}, {"nucleus": "¹³C", "count": 6, "place_Å": "-1.79 -0.04 -1.84", "from_the_nearest_atom_with_the_most_spin_Å": 1.5, "neighbours": "4 C at 1.50 to 1.57 Å", "spin_on_each_atom": {"HSE06": 0.008, "DD-PBE0": 0.009, "r²SCAN": 0.006, "PBEsol": 0.015}, "spin_in_its_sphere_in_HSE06": {"s": -0.002, "p": -0.004}, "isotropic_a_MHz": {"HSE06": -7.66, "DD-PBE0": -6.99, "r²SCAN": -7.21, "PBEsol": -4.94}, "core's_part_of_a_in_HSE06_MHz": 0.17, "axial_b_MHz": {"HSE06": 0.92, "DD-PBE0": 0.95, "r²SCAN": 0.97, "PBEsol": 1.01}, "principal_values_in_HSE06_MHz": [-9.18, -7.98, -5.83], "axis_of_b_in_HSE06": "0.73 -0.04 0.68"}, {"nucleus": "¹³C", "count": 1, "place_Å": "-1.09 1.09 1.09", "from_the_nearest_atom_with_the_most_spin_Å": 3.15, "neighbours": "3 C at 1.49 Å and 1 Cd at 1.89 Å", "spin_on_each_atom": {"HSE06": 0.0, "DD-PBE0": 0.002, "r²SCAN": 0.001, "PBEsol": 0.046}, "spin_in_its_sphere_in_HSE06": {"s": -0.001, "p": -0.003}, "isotropic_a_MHz": {"HSE06": -4.3, "DD-PBE0": -3.84, "r²SCAN": -3.83, "PBEsol": -1.0}, "core's_part_of_a_in_HSE06_MHz": 0.29, "axial_b_MHz": {"HSE06": -0.72, "DD-PBE0": -0.67, "r²SCAN": -0.79, "PBEsol": 1.9}, "principal_values_in_HSE06_MHz": [-5.74, -3.58, -3.58], "axis_of_b_in_HSE06": "0.58 -0.58 -0.58"}, {"nucleus": "¹³C", "count": 6, "place_Å": "0.02 3.55 -3.60", "from_the_nearest_atom_with_the_most_spin_Å": 3.68, "neighbours": "4 C at 1.52 to 1.54 Å", "spin_on_each_atom": {"HSE06": 0.009, "DD-PBE0": 0.009, "r²SCAN": 0.01, "PBEsol": 0.01}, "spin_in_its_sphere_in_HSE06": {"s": 0.001, "p": 0.006}, "isotropic_a_MHz": {"HSE06": 3.32, "DD-PBE0": 3.28, "r²SCAN": 3.83, "PBEsol": 3.01}, "core's_part_of_a_in_HSE06_MHz": -0.6, "axial_b_MHz": {"HSE06": 0.75, "DD-PBE0": 0.76, "r²SCAN": 0.82, "PBEsol": 0.76}, "principal_values_in_HSE06_MHz": [4.83, 2.62, 2.51], "axis_of_b_in_HSE06": "-0.34 0.68 -0.65"}], "zero_field_splitting": {"about": "It's for H = D(Sz² − S(S+1)/3) + E(Sx² − Sy²), and has only the electrons' magnetic dipole interaction, in one spin-polarised determinant. That leaves out spin–orbit coupling, which matters beside heavier atoms, or where two spins share one atom or a diatomic. It isn't corrected for spin contamination, which can change it by tens of per cent. A D or an E under about 150 MHz can be wholly the supercell's, and where E is near D/3, D's sign means little. Unless symmetry makes it zero, a small E beside a large D is rough, and is given only as a bound. It missed its check against 8 measured centres in diamond, SiC and h-BN: HSE06's median error in D's size was 42%, with 6 too large, and PBEsol's was 23%.", "D_MHz": {"HSE06": 2331, "DD-PBE0": 2276, "r²SCAN": 2274, "PBEsol": 1706}, "size_of_E_MHz": {"HSE06": 0, "DD-PBE0": 0, "r²SCAN": 0, "PBEsol": 0}, "axis_in_HSE06": "0.58 -0.58 -0.58"}, "agreement_between_methods": {"about": "Each is against HSE06. The overlap is 1 − Σ|s − s′|/Σ(|s| + |s′|) over all atoms, and is 1 where their spins are the same. The counts and the mean are over the shells above that have a principal value of 5 MHz or more in HSE06, and the mean is of the changes' sizes, in the principal value whose axis lies nearest to that of HSE06's largest.", "DD-PBE0": {"overlap_of_the_atoms'_spins": 0.98, "shells_with_the_same_sign_of_a": "7 of 7", "same_strongest_shell": true, "mean_change_in_the_largest_principal_value_percent": 6}, "r²SCAN": {"overlap_of_the_atoms'_spins": 0.98, "shells_with_the_same_sign_of_a": "7 of 7", "same_strongest_shell": true, "mean_change_in_the_largest_principal_value_percent": 7}, "PBEsol": {"overlap_of_the_atoms'_spins": 0.9, "shells_with_the_same_sign_of_a": "7 of 7", "same_strongest_shell": true, "mean_change_in_the_largest_principal_value_percent": 43}}, "host_crystal": {"space_group": "Fd-3m", "primitive_cell_Å": ["0.0000 1.7799 -1.7799", "-1.7799 -1.7799 0.0000", "0.0000 1.7799 1.7799"], "supercell_matrix": [[-3, 0, 3], [-3, 0, -3], [-3, -6, -3]], "nearest_image_Å": 10.7}, "run_times": ["a rough start in PBEsol or PBEsol+U, an HSE06 relaxation, and the couplings in HSE06 and then in the three other methods, in VASP (216 atoms): 3,877 s on 16 vCPUs (AMD EPYC)."]}